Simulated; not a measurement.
{"formula": "CoNi2AuAl4", "space_group": "R-3m", "property": "electric field gradients and quadrupole couplings", "method": {"name": "r²SCAN", "program": "our DFT code", "known_error": "These runs use our DFT code's usual PAW data, as the ground state did."}, "notes": ["The gradients are for atoms at rest. Vzz is the tensor's principal value of largest size. A coupling is the size of eQVzz/h, for the isotope's tabulated quadrupole moment Q (Stone, IAEA, INDC(NDS)-0833, 2021). A site's number counts its element's sites in the structure's order.", "Spin–orbit coupling is left out, which can move the gradients at and beside Au. In our tests it moved some heavy elements' by next to nothing, and Bi's in Bi₂Se₃ by over half.", "At Co, Ni, Al1 and Al2, a coarser mesh of k-points may change the gradient by up to a quarter, or by 0.04 × 10²¹ V/m² where it is small.", "The gradients are those of the magnetic state, whose order, uneven filling of the orbitals or slight distortion can give a site a gradient or an asymmetry that the structure's symmetry forbids. Where it makes a site's atoms differ, the largest is given. An NQR line leaves out the hyperfine field of that order, which would split it.", "The remaining notes are on the crystal's structure and ground state.", "r²SCAN puts the magnetic metals Cr, Fe and Co too low in energy beside many of their compounds, so one that has been made can seem unstable, most of all where that element is among its competing phases.", "r²SCAN can give a metal moments that are too large, or that the real one lacks, and can choose the wrong order."], "caution": "Some of these results are doubtful; see the notes after them.", "structure": {"cell": {"a": 4.138, "c": 20.762}, "sites": [["Co", "3a", 0, 0, 0], ["Ni", "6c", 0, 0, 0.2548], ["Au", "3b", 0, 0, 0.5], ["Al", "6c", 0, 0, 0.117], ["Al", "6c", 0, 0, 0.3707]], "relaxed_in": "r²SCAN", "starting_structure": "a calculated one from the Alexandria database"}, "values": {"sites": {"Co": {"Vzz_1e21_V_per_m2": -0.12, "asymmetry": 0.0, "isotope": "59Co", "quadrupole_coupling_size_MHz": 1.25, "highest_NQR_line_MHz": 0.268}, "Ni": {"Vzz_1e21_V_per_m2": 1.01, "asymmetry": 0.0, "isotope": "61Ni", "quadrupole_coupling_size_MHz": 3.97, "highest_NQR_line_MHz": 1.99}, "Au": {"Vzz_1e21_V_per_m2": 3.42, "asymmetry": 0.0, "Vzz_axis": "along c (towards a neighbouring Al)", "isotope": "197Au", "quadrupole_coupling_size_MHz": 45.3, "highest_NQR_line_MHz": 22.6}, "Al1": {"Vzz_1e21_V_per_m2": -0.01}, "Al2": {"Vzz_1e21_V_per_m2": 0.93, "asymmetry": 0.0, "isotope": "27Al", "quadrupole_coupling_size_MHz": 3.29, "highest_NQR_line_MHz": 0.986}}}, "ground_state": {"method": "r²SCAN", "program": "our DFT code", "energy_above_hull_meV_per_atom": 74, "magnetic_order": "antiferromagnetic"}, "notes_on_the_results": {"notes": ["At Au, a coarser mesh of k-points changes the gradient by 5%.", "By Löwdin's projections in our DFT code, Au's d orbitals hold 9.55 electrons, and dxy + dx²−y² − (dxz + dyz)/2 − dz² is 0.00, with z along the axis of Vzz. These counts move charge from anions to cations, so they compare only between sites with like neighbours, and to about 0.03 electron. A positive imbalance makes Vzz more positive, but uneven p orbitals, which aren't counted, often outweigh it.", "The gradient at Au is less sure than the known error says. Those of linear gold(I) were 11 to 38% too small, and those of square-planar gold(III) up to 1.9 mm/s off, most of all where the measured one is near zero.", "The gradient at Ni is less sure than the known error says. In our repeats of gradients over 0.3 × 10²¹ V/m² that passed our other checks, our DFT code's and VASP's sizes differed by over a quarter at 17 of 48 sites of Ni, against 4% of the sites of most other elements.", "At Al1 the asymmetry comes out as 0.00, and 27Al's coupling and highest NQR line as 0.041 and 0.012 MHz. Only Vzz is given as a value, and it shows only that the gradient is near zero, since in a metal so small a one may be mostly the k-mesh's noise."]}, "run_times": {"this_property": ["Our DFT code, r²SCAN single point with electric field gradients (16 atoms, 1,024 k-points, spin-polarised): 3.6 min on 16 vCPUs (Intel Xeon).", "Our DFT code, r²SCAN single point with electric field gradients on a coarser k-mesh as a check (16 atoms, 432 k-points, spin-polarised): 61 s on 4 vCPUs (Intel Xeon).", "Our DFT code, r²SCAN single point (16 atoms, 432 k-points, spin-polarised): 13 s on 16 vCPUs (AMD EPYC).", "Together these used 65 vCPU-minutes."]}}